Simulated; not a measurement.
{"formula": "La2YbS4", "space_group": "I-42d", "property": "effective masses", "method": {"name": "r²SCAN without spin–orbit coupling or phonons, as the bare bands' conductivity masses, averaged over each edge's carriers at 300 K", "program": "The DFT code and BoltzTraP2 26.3.1"}, "notes": ["A carrier's mass is the harmonic mean over directions.", "The distance to the next band is the least at one k-point, among the states within 0.1 eV of the edge.", "Spin–orbit coupling on its heavy atoms can change the masses markedly.", "Spin–orbit coupling splits a degenerate valence top, and can make the holes' density-of-states mass lighter.", "Values are capped at 50 mₑ. A heavier mass is only rough, and the interpolation's noise can make it far too light.", "r²SCAN puts ytterbium's filled 4f states too high, so the holes here may be theirs where a real crystal's aren't.", "Coordinates of k are in the reciprocal axes of the conventional cell.", "The remaining notes are on the crystal's structure and ground state.", "r²SCAN binds trivalent Yb too weakly, by about 0.6 eV for each Yb atom beyond its usual error, and divalent YbCl₂ by 0.4, in our tests against measurement.", "r²SCAN puts ytterbium's filled 4f states too high, so the real gap may be much wider than r²SCAN's.", "The ground state's two gaps alone don't show whether spin–orbit coupling has inverted the bands.", "With spin–orbit coupling a gap in r²SCAN is usually too narrow, unless the bands are inverted, so it needn't be nearer the real one than the gap without."], "caution": "Some of these results are doubtful; see the notes after them.", "values": {"electron_mass_mₑ": 0.77, "electron_masses_by_direction_mₑ": {"in the ab plane": 0.72, "along c": 0.89}, "electron_density_of_states_mass_mₑ": 1.1, "effective_density_of_conduction_states_at_300_K_per_cm3": 2.8e+19, "conduction_bottom_at": "Γ", "distance_to_the_next_conduction_band_eV": 0.0, "hole_mass_mₑ": "over 50", "hole_masses_by_direction_mₑ": {"in the ab plane": "over 50", "along c": "over 50"}, "hole_density_of_states_mass_mₑ": "over 50", "valence_top_at": "zone-boundary point k = (0, 0, 1)", "distance_to_the_next_valence_band_eV": 0.0}, "structure": {"cell": {"a": 8.638, "c": 8.705}, "sites": [["La", "8d", 0.3709, 0.25, 0.125], ["Yb", "4a", 0, 0, 0], ["S", "16e", 0.0717, 0.1819, 0.3009]], "relaxed_in": "r²SCAN", "starting_structure": "a calculated one from the Alexandria database"}, "ground_state": {"method": "r²SCAN", "program": "dft", "energy_above_hull_meV_per_atom": 15, "magnetic_order": "none"}, "notes_on_the_results": {"notes": ["Holes, whose edge lies at the zone-boundary point k = (0, 0, 1): 170 mₑ in the ab plane and 180 along c, with a harmonic mean of 170. Their density-of-states mass, with all bands and valleys, is 54 mₑ. Two bands meet at the edge, to within 5 meV.", "The gap of these bands, 0.41 eV, is well under HSE06's, 1.73, so their edges may be other states than the real ones, or have other shapes."], "on_the_method": {"known_error": "We have no test on bands as narrow as its holes', whose masses depend strongly on the functional, and whose real carriers often hop as small polarons."}}, "run_times": {"this_property": ["r²SCAN single point with band energies, 2 runs (14 atoms, 72 k-points): 20 s (bands at 3 k-points) and 33 s (bands at 27 k-points) on 4 vCPUs (Intel Xeon).", "r²SCAN single point with band energies, 4 runs (14 atoms, 72 k-points): from 11 s (bands at 86 k-points) to 98 s (bands at 320 k-points) on 16 vCPUs, summing to 3.4 min.", "BoltzTraP2, band interpolation and Boltzmann transport (14 atoms, 19 bands, 155 irreducible k-points): 23 s on 4 vCPUs (AMD EPYC).", "Together these used 60 vCPU-minutes."]}}